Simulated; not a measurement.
{"property": "binding of a point defect to a dislocation", "host": "InP", "host_structure": "zinc-blende", "dislocation": "30° Shockley partial", "burgers_vector": "1/6⟨112⟩, 2.41 Å long", "line": "⟨110⟩", "glide_plane": "{111}", "core": "In core", "form": "glide set, with its core atoms paired along the line", "defect": "Cd in place of In", "series": ["Substitutes for In, and its vacancy, at the 30° Shockley partial (In core) in InP, by defect", "Cd in place of In at the dislocations of InP, by dislocation"], "definition": "The defect's energy in the perfect crystal less that at its best place found at the core, each over the same cell without it, so that a positive value means attraction. The defect is defined by the atoms added and removed, and may take any shape. The main value has the Fermi level 65% of the way up each method's own gap, which is about as near to the middle as the clean cores stay neutral in HSE06, and on each side the charge that HSE06 makes stable there, among those found. The cores' own bands keep their filling.", "cell": "A periodic cell of 576 atoms, 16.7 Å long along the line, has two straight dislocations of opposite sign, joined by a ribbon of intrinsic stacking fault. Each lies 20 Å from the nearest other, and the cell was strained to cancel its mean stress, except along the line. The two cores are chemically unlike, and can carry opposite charges, which shifts each one's electrostatic potential. One dislocation takes the defect.", "method": "Plane-wave PAW DFT in our DFT code, at 0 K, with no vibrations or spin–orbit coupling. Every run has a cutoff of 330 eV (the middle of its fade, and below the program's default for many elements) and Gaussian smearing of 0.01 eV. r²SCAN relaxed the structures, at its own lattice. The values in HSE06 and a dielectric-dependent r²SCAN hybrid (10.3% exact exchange, which is 1/ε∞ in r²SCAN) are single points on those. Each supercell's energy follows our DFT code's search for lower electronic states, magnetic ones included. The reference is a perfect supercell of 576 atoms with the same length along the line. Forces are under 0.02 eV/Å, at the k-point (¼, ¼, ¼). Charged cells have Kumagai and Oba's correction, with r²SCAN's static permittivity (a mean of 12.7), and the two cells are aligned by the potential at the atoms farthest from the cores. A charge counts only where our own test finds its carriers bound to the defect, and not spread through the cell or along a core. A carrier that only a hybrid's own relaxation would trap is missed.", "search": "At the core the learned potential PET-MAD made 62 relaxations, from unlike sites and from random leaps. At each charge of the main search another learned potential relaxed 41 starts. DFT relaxed 23 structures: the lowest of those and some sites picked for their strain or bonding, and at other charges its own lowest and some with a bond opened. The perfect crystal was searched likewise, with 4 in DFT.", "known_errors": "This kind of calculation missed its small check against measurements. In Si, r²SCAN binds neutral O 44% and neutral B 90% more strongly than measured, and neutral Au 53% more weakly, though measurements average over sites. A weaker check of sites, mostly against images of nitride alloys, passed with 9 of 10: in eight cases in GaN, AlN and diamond (four from one experiment) r²SCAN puts the solute on the observed side of the core, as its size alone would, and in GaN it picks the dislocation that gathers more Al, but not the one that gathers more Mg. Binding energies in other hosts, and the charge levels, are unchecked. In 15 repeats, a cell with 1.8 times the atoms changed r²SCAN's binding by 0.025 eV (3%) on average, and by up to 0.08 eV (20%) for a charged dopant in GaAs. In 5, a longer line changed it by 0.016 eV (1%) on average. In 29 random cases, two searches from different seeds, one twice as wide and neither with exchanges of atoms, gave main values within 0.05 eV in 25. For a vacancy and an interstitial in SiC they differed by 0.6 and 0.7 eV (19 and 66%). In 6 cases the energy at some charge differed by over 0.1 eV, so the other charges and the levels are less sure. On 67 bindings in 14 semiconductors, r²SCAN in VASP differed by 0.024 eV (2%) on average, and at most by 0.18 eV (43%), for Cu in InP. That leaves out five in which VASP ended in another spin state, and those in which it gave no value. In 58 tests of r²SCAN, PBEsol and RPBE on small cells, these settings gave forces within 0.5% of those at 600 eV with the default cores.", "doubts": ["A charged defect's binding here includes the electrostatic potential of a charged line, which depends on the distance to the other core, and in a real crystal on its screening."], "charge": {"at_the_core": 1, "in_the_perfect_crystal": -1}, "binding_energy_eV": {"r²SCAN": 0.65, "HSE06": 0.79, "dielectric-dependent r²SCAN hybrid": 0.59}, "agreement": "All find attraction. They span 0.20 eV, or 30% of their mean size.", "by_charge": {"+3": {"r²SCAN at the core": "3 P at 2.48–2.49 Å, 0.0 μB, but not stable while the clean core is neutral, so the core itself may hold these carriers", "r²SCAN in the perfect crystal": "not calculated"}, "+2": {"r²SCAN at the core": "3 P at 2.47–2.49 Å, 1.0 μB, but not stable while the clean core is neutral, so the core itself may hold these carriers", "r²SCAN in the perfect crystal": "not calculated"}, "+1": {"r²SCAN at the core": "3 P at 2.47–2.49 Å, 0.0 μB", "r²SCAN in the perfect crystal": "leaves holes in a band"}, "0": {"r²SCAN at the core": "4 P at 2.57–2.61 Å, 1.0 μB, and metastable, as freeing carriers to a band gains 0.21 eV", "r²SCAN in the perfect crystal": "leaves holes in a band"}, "−1": {"r²SCAN at the core": "4 P at 2.58–2.62 Å, 0.0 μB", "r²SCAN in the perfect crystal": "4 P at 2.56 Å, 0.0 μB", "binding_eV": {"r²SCAN": 0.02, "HSE06": 0.03}}}, "charge_levels": {"about": "Transitions between the charges that count, in eV above the perfect crystal's valence edge, so with no shallow, hydrogen-like ones. HSE06 has only the charges that r²SCAN makes stable in or near its gap, at the core or in the crystal. The core's are given only within the window in which the clean core stays neutral, as judged by the clean array's bands and by opening a bond to trap two carriers.", "r²SCAN": {"crystal's_gap": 1.03, "in_the_perfect_crystal": "none found", "window": [0.56, 1.01], "at_the_core": "none found", "binding_eV_with_the_Fermi_level_at_the_window's_ends": [0.87, 0.02]}, "HSE06": {"crystal's_gap": 1.36, "in_the_perfect_crystal": "none found", "window": [0.83, 1.33], "at_the_core": {"+1/−1": 1.26}, "binding_eV_with_the_Fermi_level_at_the_window's_ends": [0.9, 0.03]}}, "by_place": {"about": "r²SCAN's binding at each unlike place that it relaxed, with the charge −1 there and in the perfect crystal. It leaves out 3 where the defect didn't hold that charge or the other dislocation changed, which may be lower.", "columns": ["x from the core's middle (Å)", "y", "the clean site's volume (% over the crystal's)", "nearest atoms", "binding (eV)"], "rows": [[2.0, -2.8, 3.5, "4 P at 2.58–2.62 Å", 0.02], [1.9, -2.8, 4.4, "4 P at 2.59–2.62 Å", 0.02], [-10.2, -9.7, 0.1, "4 P at 2.56 Å", 0.0, "between the dislocations"], [-3.3, 0.6, -0.6, "4 P at 2.54–2.56 Å", -0.15], [-1.1, 4.1, -4.1, "4 P at 2.52–2.57 Å", -0.3]]}, "structures_in_r²SCAN": {"about": "Of the main states. Atoms are given in Å from the guest, with z along the line, and at the core y normal to {111}. The crystal's nearest neighbours are 2.56 Å apart. A Löwdin charge depends on its basis, and suits only a comparison of the two places.", "clean_core": {"period_ang": 8.35, "in_8.35_ang_of_line": {"rings_of_3_4_5_or_7_atoms": {"5": 3}, "atoms_without_their_four_usual_neighbours": {"In bonded to 1 In and 3 P": 2}}, "shortest_and_longest_bonds_ang": {"In–P": [2.51, 2.65], "In–In": [2.8, 2.8]}, "least_and_greatest_bond_angle_deg": [89, 128]}, "at_the_core": {"ang_from_the_core's_middle": 0.8, "side": "the extra half-plane's (compressed)", "clean_site's_Voronoi_volume_percent_over_the_crystal's": 4.2, "clean_site's_neighbours": {"In": 1, "P": 3}, "electron's_potential_energy_at_the_clean_site_over_the_far_atoms'_eV": 0.58, "nearest_atoms": "3 P at 2.47–2.49 Å", "ang_off_its_site": 0.73, "host_atoms_that_moved_over_0.3_bonds": 0, "Lowdin_charge_e": 1.23, "moment_added_to_the_cell_muB": 0.0, "charge_correction_eV": 0.06, "atoms": ["Cd 0.00 0.00 0.00", "P -2.17 -1.10 0.43", "P 2.17 -1.10 -0.53", "P 0.02 2.49 0.02", "In 3.33 -0.21 1.62", "In -3.38 -0.21 -1.65", "In -1.20 3.30 -2.02", "In 2.41 3.28 -0.18", "In -1.19 3.29 2.10", "In -1.89 -3.62 0.75", "In 1.91 -3.62 -0.87", "In -3.44 -0.21 2.43", "In 0.02 0.02 -4.23", "In 3.42 -0.19 -2.54", "P 2.06 -1.04 3.70", "P -2.15 -1.08 -3.75"]}, "in_the_perfect_crystal": {"nearest_atoms": "4 P at 2.56 Å", "ang_off_its_site": 0.0, "host_atoms_that_moved_over_0.3_bonds": 0, "Lowdin_charge_e": 1.3, "moment_added_to_the_cell_muB": 0.0, "charge_correction_eV": 0.06, "atoms": ["Cd 0.00 0.00 0.00", "P 1.21 -0.85 -2.09", "P 1.21 -0.85 2.09", "P -2.41 -0.85 0.00", "P 0.00 2.56 0.00", "In 0.02 -0.01 4.16", "In 0.02 -0.01 -4.16", "In -2.42 -3.38 0.00", "In -3.61 -0.01 2.06", "In -3.61 -0.01 -2.06", "In 1.21 -3.38 -2.10", "In -1.19 3.41 2.06", "In 1.21 -3.38 2.10", "In -1.19 3.41 -2.06", "In 2.38 3.41 0.00", "In 3.59 -0.02 -2.10", "In 3.59 -0.02 2.10"]}}, "run_times": ["r²SCAN relaxation of the host alone in the dipole's cell, with a search for lower electronic states, in our DFT code (576 atoms): 53 s on one H100.", "a search of a defect's sites and shapes, with the learned potential PET-MAD, 2 runs (576 atoms): 136 to 158 s each on 16 vCPUs (AMD EPYC, Intel Xeon).", "r²SCAN relaxation of the defect in the dipole's cell, with a search for lower electronic states, in our DFT code, 23 runs (576 atoms): 48 to 169 s each on one H100.", "relaxations with a learned potential, and not DFT, 8 runs (576 atoms): 3 to 9 s each on one shared H100.", "r²SCAN relaxation of the host after the guest has left, in the dipole's cell, with a search for lower electronic states, in our DFT code (576 atoms): 64 s on one H100.", "HSE06 single point of the defect in the dipole's cell, with a search for lower electronic states, in our DFT code, 3 runs (576 atoms): 125 to 126 s each on one H100.", "HSE06 single point of the host alone in the dipole's cell, with a search for lower electronic states, in our DFT code (576 atoms): 116 s on one H100.", "r²SCAN relaxation of carriers that the clean core traps, in the dipole's cell, with a search for lower electronic states, in our DFT code, 2 runs (576 atoms): 49 to 128 s each on one H200.", "HSE06 single point of carriers that the clean core traps, in the dipole's cell, with a search for lower electronic states, in our DFT code (576 atoms): 108 s on one H200.", "dielectric-dependent r²SCAN hybrid single point of the defect in the dipole's cell, with a search for lower electronic states, in our DFT code (576 atoms): 165 s on one H100.", "dielectric-dependent r²SCAN hybrid single point of the host alone in the dipole's cell, with a search for lower electronic states, in our DFT code (576 atoms): 146 s on one H200.", "r²SCAN relaxation of the host alone in the perfect supercell, with a search for lower electronic states, in our DFT code (576 atoms): 46 s on one H100.", "r²SCAN relaxation of the defect in the perfect supercell, with a search for lower electronic states, in our DFT code, 4 runs (576 atoms): 50 to 115 s each on one H100.", "HSE06 single point of the defect in the perfect supercell, with a search for lower electronic states, in our DFT code (576 atoms): 125 s on one H100.", "HSE06 single point of the host alone in the perfect supercell, with a search for lower electronic states, in our DFT code (576 atoms): 111 s on one H200.", "dielectric-dependent r²SCAN hybrid single point of the defect in the perfect supercell, with a search for lower electronic states, in our DFT code (576 atoms): 166 s on one H100.", "dielectric-dependent r²SCAN hybrid single point of the host alone in the perfect supercell, with a search for lower electronic states, in our DFT code (576 atoms): 148 s on one H200."]}